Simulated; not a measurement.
{"formula": "Ta2PtAl", "space_group": "P4mm", "property": "plasma frequency and Fermi velocity", "method": {"name": "r²SCAN", "program": "The DFT code and BoltzTraP2 26.3.1", "known_error": "In our tests on 28 metals, its plasma frequencies missed the measured ones by 13% in the median and were mostly too high, most of all in the magnets Fe and FeSn, at 1.7 and 2.6 times the measured."}, "notes": ["BoltzTraP2 interpolated the bands from 1836 irreducible k-points. The sums over the Fermi surface are at 300 K, without spin–orbit coupling. The plasma frequency is Drude's, unscreened. All electrons are taken to have one mean free path λ, which isn't calculated. Correlations that make electrons heavier are left out."], "values": {"plasma_frequency_eV": 4.01, "rms_fermi_velocity_1e5_m_per_s": 4.91, "resistivity_times_mean_free_path_1e-16_ohm_m2": 16.0, "lowest_plasma_frequency_eV": 3.93, "highest_plasma_frequency_eV": 4.05, "resistivity_times_mean_free_path_along_best_axis_1e-16_ohm_m2": 14.9, "resistivity_times_mean_free_path_along_worst_axis_1e-16_ohm_m2": 18.5}, "structure": {"cell": {"a": 2.843, "c": 8.043}, "sites": [["Ta", "1a", 0, 0, 0], ["Ta", "1b", 0.5, 0.5, 0.2885], ["Pt", "1a", 0, 0, 0.5427], ["Al", "1b", 0.5, 0.5, 0.7522]], "relaxed_in": "r²SCAN", "starting_structure": "a calculated one from the Alexandria database"}, "ground_state": {"method": "r²SCAN", "program": "dft", "energy_above_hull_meV_per_atom": 112, "magnetic_order": "none"}, "notes_on_the_results": {"notes": ["The plasma frequency is 4.05 eV in the ab plane and 3.93 along c, with a root mean square of 4.01. On their own k-mesh, these sums have 0.42 states per eV and atom at the Fermi level.", "The resistivity times λ is 14.9 × 10⁻¹⁶ Ω m² in the ab plane and 18.5 along c, with a harmonic mean of 16.0."]}, "run_times": {"this_property": ["r²SCAN single point with band energies, 6 runs (4 atoms, 726 k-points): from 21 s (bands at 115 k-points) to 48 s (bands at 320 k-points) on 4 vCPUs (Intel Xeon), summing to 3.8 min.", "r²SCAN single point with band energies (4 atoms, 726 k-points, bands at 1,836 k-points): 20 s on 16 vCPUs (Intel Xeon).", "BoltzTraP2, band interpolation and Boltzmann transport, 4 runs (4 atoms, 4 bands): from 6 s (288 irreducible k-points) to 22 s (1,836 irreducible k-points) on 4 vCPUs (Intel Xeon), summing to 43 s.", "Together these used 23 vCPU-minutes."]}}